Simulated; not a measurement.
{"formula": "Hf2Sn", "space_group": "Pnma", "property": "Bader charges", "method": {"name": "r²SCAN, with Bader's analysis of the density", "program": "our DFT code", "known_error": "In our tests on over 100 crystals, our DFT code's and VASP's mean charges of an element differed by 0.01 e in the median, and by about 0.3 e at most, in perchlorates, where our DFT code's match a calculation with all the electrons."}, "notes": ["Sites are numbered by element in the order of the structure's list, and are given only where an element's atoms differ by 0.05 e or more.", "A Bader charge is not an oxidation state: in a salt it's usually smaller, and in an alloy it also counts how the atoms share the space.", "Our own script averages the atoms' charges, and gives any maximum of the density on a bond between two like atoms of a non-metal or metalloid to those atoms.", "Electrons between the atoms, as in an electride, count as an atom's unless the density has a maximum there.", "The values leave out spin–orbit coupling."], "caution": "The crystal's structure or ground state is in some doubt; see the notes after the results.", "structure": {"cell": {"a": 5.895, "b": 4.789, "c": 9.137}, "sites": [["Hf", "4c", 0.1165, 0.25, 0.1987], ["Hf", "4c", 0.1483, 0.25, 0.5357], ["Sn", "4c", 0.1661, 0.25, 0.8675]], "relaxed_in": "r²SCAN", "starting_structure": "a calculated one from the Alexandria database"}, "values": {"mean_charges_e": {"Hf": 0.7, "Sn": -1.4}, "charges_of_unlike_sites_e": {"Hf1": 0.74, "Hf2": 0.66}, "mean_basin_volumes_Å3": {"Hf": 18.7, "Sn": 27.1}}, "ground_state": {"method": "r²SCAN", "program": "our DFT code", "energy_above_hull_meV_per_atom": 28, "magnetic_order": "none"}, "notes_on_the_results": {"notes": ["The remaining notes are on the crystal's structure and ground state.", "Only estimates put some other structures of this formula higher, so one may still be lower. They rest partly on a stored DFT result in ABINIT's r²SCAN, shifted by a fit to the scale of our DFT code's r²SCAN, and partly on a structure that a learned potential relaxed, and DFT didn't."]}, "run_times": {"this_property": ["Our DFT code, r²SCAN single point with Bader charges (12 atoms, 336 k-points): 1.7 min on 4 vCPUs (Intel Xeon)."]}}